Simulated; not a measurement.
{"formula": "Y2Ru2Zn2C", "space_group": "C2/m", "property": "orbital make-up of the electronic states", "method": {"name": "r²SCAN, with Löwdin's projections of the states", "program": "our DFT code", "known_error": "In our tests on 61 crystals, our DFT code and VASP agreed within 0.05 eV on a centre and 1 point on a share nine times in ten, but another choice of orbitals often changes a share by 10 to 60% of itself, and typically moves a centre by 0.1 eV, or by 0.3 for an early metal's d and 0.7 for a metal's p."}, "notes": ["Our DFT code projects the states on free atoms' orbitals, made orthogonal by Löwdin's method, and our own script averages over energy, so counts and shares are approximate.", "A shell's centre is the mean energy of the middle 80% of its filled states, over all its element's atoms, and its marks are the means around their 10% and 90% points. Its count includes its share of the bonds, so a formally empty shell has one too.", "In our tests against measurement (in arXiv:1505.05245 and arXiv:2007.11150), r²SCAN put the d states of Zn and Cd 1.6 to 3.2 eV too high.", "Energies are from the Fermi level, and states are counted down to −12 eV, or −17 for Y 4d, Zn 3d and C 2p. A shell may have gaps between its marks, so its centre is a mean and needn't be a level. Weight in a distant band can pull a mark far out, and the centre too.", "Densities of states are of both spins, and are converged to about 5%, except beside narrow peaks and in dips. Those at the Fermi level are averaged over about 0.1 eV, so beside a steep edge they take in its tail.", "The rest of the states lies in shells that aren't named, such as most elements' outer s, or in no orbital, as between the atoms. Most metals' empty p shells aren't projected on, so their neighbours' counts and shares take in part of that weight.", "The d shell of Y is wide enough to take in part of the neighbours' states, so its weight in the filled states and at the Fermi level can be too high."], "structure": {"cell": {"a": 10.753, "b": 3.804, "c": 7.166, "beta": 124.4}, "sites": [["Y", "4i", 0.4321, 0, 0.7123], ["Ru", "4i", 0.1956, 0, 0.0694], ["Zn", "4i", 0.1355, 0, 0.6666], ["C", "2a", 0, 0, 0]], "relaxed_in": "r²SCAN", "starting_structure": "a calculated one from the Alexandria database"}, "values": {"filled_shells": {"Y 4d": {"electrons_per_atom": 2.2, "centre_eV": -2.34, "lower_mark_eV": -6.5, "upper_mark_eV": -0.4}, "Ru 4d": {"electrons_per_atom": 7.4, "centre_eV": -2.75, "lower_mark_eV": -5.4, "upper_mark_eV": -0.8}, "Zn 3d": {"electrons_per_atom": 9.9, "centre_eV": -7.28, "lower_mark_eV": -7.6, "upper_mark_eV": -7.0}, "C 2p": {"electrons_per_atom": 3.1, "centre_eV": -4.51, "lower_mark_eV": -5.5, "upper_mark_eV": -1.8}}, "states_at_the_fermi_level_per_eV_per_atom": 0.51, "mean_states_per_eV_per_atom_in_ranges_from_the_fermi_level": {"−1.5 to 0 eV": 0.69, "−0.3 to 0 eV": 0.5, "0 to 0.3 eV": 0.57, "0 to 1.5 eV": 0.56}, "shares_at_the_fermi_level_percent": {"Ru 4d": 37, "Y 4d": 32, "C 2p": 5, "Zn 3d": 1, "the rest": 25}, "states_at_the_fermi_level_per_eV_per_atom_of_its_element": {"Y 4d": 0.56, "Ru 4d": 0.65, "Zn 3d": 0.014, "C 2p": 0.18}}, "ground_state": {"method": "r²SCAN", "program": "our DFT code", "energy_above_hull_meV_per_atom": 0, "magnetic_order": "none"}, "notes_on_the_results": {"notes": ["Within 1.5 eV of the Fermi level the density of states, per eV and atom and averaged over about 0.1 eV, is highest (1.13) at −1.35 eV. It stays above half of that from −1.58 to −0.53 eV, which reaches beyond those 1.5 eV. Within 1.5 eV of the Fermi level it is lowest (0.36) at +1.30 eV."]}, "run_times": {"this_property": ["Our DFT code, r²SCAN single point with density of states (7 atoms, 11×11×11 k-mesh, 20×20×20 k-mesh for the density of states): 95 s on 16 vCPUs (AMD EPYC)."]}}